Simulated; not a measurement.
{"material": "amorphous Si₆₁Ca₁₅Mg₁₃B₁₁ oxynitride with 45% N", "nominal_atomic_percent": {"B": 4.66, "Ca": 6.36, "Mg": 5.51, "N": 25.93, "O": 31.69, "Si": 25.86}, "how_its_cells_were_made": "The learned potential PET-MAD-S 1.6 cooled 6 melts of about 100 atoms (starting temperature 3600 to 4300 K) at 99 to 120 K/ps, with its pressure corrected to DFT's, to 45% of their starting temperature, and then to 300 K in a few ps. VASP, in r²SCAN+rVV10 without spin, then relaxed each glass's atoms and volume at 0 K. Springs kept the hot anions from pairing. So fast a quench leaves more disorder than a real glass has, and the composition may really crystallise or unmix.", "caution": "Some of these results are doubtful; see the notes after them.", "cell": "Number 3 of 6. One cell's values scatter about the glass's.", "atoms_in_the_cell": {"B": 5, "Ca": 6, "Mg": 6, "N": 27, "O": 33, "Si": 27}, "structure": {"method": "A learned potential's quench, last relaxed in r²SCAN+rVV10 by our DFT code.", "cubic_cell_side_angstrom": 11.115, "positions_angstrom": {"B": [[10.56, 5.41, 2.51], [6.86, 10.69, 9.32], [3.59, 0.23, 10.97], [0.62, 9.15, 7.67], [8.98, 1.23, 6.91]], "Ca": [[8.63, 9.69, 0.48], [6.87, 4.93, 3.42], [10.77, 10.42, 5.11], [3.44, 2.94, 9.04], [5.73, 7.98, 10.87], [3.89, 9.33, 7.55]], "Mg": [[2.71, 7.01, 4.77], [8.17, 1.74, 4.59], [0.28, 9.3, 10.24], [2.29, 4.53, 2.52], [4.88, 2.42, 3.65], [5.1, 8.17, 3.76]], "N": [[6.35, 0.83, 9.25], [3.2, 2.44, 2.26], [5.33, 11.06, 6.64], [6.68, 9.61, 4.57], [3.15, 4.58, 0.56], [11.05, 10.04, 1.02], [9.72, 6.34, 2.9], [4.49, 11.0, 3.61], [3.44, 4.44, 6.72], [1.65, 10.93, 3.12], [10.78, 8.64, 6.92], [4.83, 8.89, 1.82], [4.97, 0.2, 0.46], [9.06, 8.11, 4.92], [0.18, 0.38, 9.91], [1.25, 5.47, 6.79], [1.24, 2.79, 5.61], [0.3, 4.47, 2.12], [3.22, 0.48, 9.64], [7.36, 9.5, 9.45], [1.68, 1.56, 7.72], [10.27, 1.12, 6.56], [5.31, 2.72, 7.64], [0.62, 1.79, 1.27], [1.56, 9.72, 8.43], [7.7, 1.41, 6.84], [7.8, 8.1, 6.95]], "O": [[6.37, 1.27, 4.39], [2.23, 5.12, 4.34], [9.8, 8.25, 10.27], [2.66, 0.08, 0.87], [6.46, 7.01, 4.58], [6.86, 10.67, 2.14], [1.21, 6.43, 10.93], [3.0, 5.7, 9.12], [3.68, 6.82, 2.95], [10.91, 5.93, 8.87], [9.62, 5.78, 11.04], [5.45, 7.99, 8.54], [5.64, 3.89, 4.98], [3.24, 7.22, 6.75], [8.93, 0.02, 4.0], [7.69, 7.53, 0.6], [9.69, 6.07, 6.64], [0.05, 8.73, 3.43], [3.62, 7.2, 0.19], [3.8, 2.22, 5.47], [5.39, 3.8, 2.15], [3.2, 8.92, 4.59], [7.76, 6.83, 9.27], [9.48, 3.22, 0.65], [0.44, 3.97, 10.57], [9.28, 0.76, 0.9], [8.27, 2.67, 2.88], [2.0, 8.49, 1.77], [10.56, 3.64, 7.54], [7.12, 1.99, 0.54], [2.38, 0.05, 5.58], [8.64, 8.94, 2.63], [4.82, 2.72, 10.84]], "Si": [[2.76, 5.89, 10.76], [10.9, 0.52, 0.42], [9.46, 7.69, 6.52], [6.11, 1.25, 7.49], [11.08, 5.52, 10.4], [11.08, 3.33, 0.92], [4.18, 3.4, 1.15], [8.5, 2.16, 1.36], [7.37, 8.16, 5.29], [2.09, 1.18, 1.95], [2.95, 10.47, 4.17], [5.19, 10.52, 2.0], [5.88, 1.45, 10.82], [2.42, 1.6, 6.11], [8.74, 7.08, 10.58], [0.9, 9.58, 2.25], [2.82, 5.86, 7.48], [3.49, 7.87, 1.73], [7.06, 8.08, 8.45], [1.99, 4.34, 5.71], [9.7, 7.91, 3.38], [1.62, 0.31, 9.03], [0.24, 2.33, 6.98], [4.77, 3.44, 6.26], [10.84, 5.25, 7.43], [7.83, 10.16, 3.38], [5.7, 11.05, 5.0]]}}, "density": {"method": "The volume that VASP's r²SCAN+rVV10 gave after the learned potential's quench.", "known_error": "It was 4% from the measured density (root mean square) in 45 oxide glasses and dense films.", "g_per_cm3": 2.55}, "thermal_conductivity": {"method": "Calculated by the harmonic theory of Allen and Feldman, in r²SCAN+rVV10 without spin, by our plane-wave PAW DFT code. That relaxed the cell's atoms again at its volume, to 0.003 eV/Å, and found its force constants by perturbation theory, at 500 eV and Γ. They were interpolated to 4×4×4 wavevectors, with the long-ranged forces of the Born charges. A mode's diffusivity sums its couplings to the others by the heat flux, and we gave that sum's delta function a Gaussian's standard deviation of 1.5 meV, which is four spacings of the lower half of the modes. The modes have Bose–Einstein statistics, and the structure is frozen at every temperature. Anharmonicity, the long free paths of sound waves, any electrons' heat and a film's interfaces are left out.", "known_error": "It usually reads low, and it failed its check on films. For about 55 bulk oxide glasses at room temperature, it gave a median 0.8 of the measured value, and 0.65 to 1.1 for eight in ten. About a quarter of those were measured as diffusivities, which we multiplied by our own heat capacities. For 19 oxide and nitride films the median was 0.8 too, but that range was 0.5 to 1.6, and it predicted the changes between one laboratory's films no better than assuming none. In–Zn and In–Ga–Zn oxides read 0.45 to 0.75, and no oxide of Hf or Zr could be checked. Other temperatures are nearly unchecked, and the cold values can be much lower still, as Si₃N₄'s was at 100 K.", "cautions": ["Some of these results are doubtful; see the notes after them."], "at_300_k_w_per_m_k": 0.947, "along_x_y_and_z_at_300_k_w_per_m_k": [0.997, 0.877, 0.967], "by_temperature_w_per_m_k": {"100 K": 0.435, "150 K": 0.632, "200 K": 0.772, "250 K": 0.873, "300 K": 0.947, "400 K": 1.05, "500 K": 1.1, "600 K": 1.14}, "notes_on_the_results": {"cautions": ["In this cell, some interpolated modes away from Γ are imaginary, and are left out."]}}, "dielectric_response": {"method": "Perturbation theory in r²SCAN+rVV10 by our DFT code, on a shifted 2×2×2 mesh, with the ions' part from the harmonic modes at Γ. One soft mode can dominate that part in a cell.", "known_error": "These weren't themselves checked against measurements. In 356 oxide cells both constants were a median 2% above those of a method in VASP, whose static constant erred by about 25% against measured oxides. That one was 1.6 to 1.8 times too high for five of nine films with much La or Zr, and only 0.4 to 0.6 of the four highest measured constants, those of Nb₂O₅, SrTa₂O₆, LaLuO₃ and a bismuth borate.", "electronic_dielectric_constant": 2.96, "static_dielectric_constant": 7.56, "mean_born_charges_e": {"B": 1.63, "Ca": 2.36, "Mg": 1.98, "N": -2.16, "O": -1.84, "Si": 3.15}}, "notes_on_the_results": {"caution": ["In this cell, as last relaxed in r²SCAN+rVV10 by our DFT code, boron has only two neighbours within 2 Å at 4 of 5 sites. The learned potential's fast quench often leaves such atoms, which a real glass needn't have. In r²SCAN+rVV10, cells with them typically have a harmonic mode at 1,800 to 2,100 cm⁻¹, which cells without them lack."]}, "run_times": ["r²SCAN+rVV10 relaxation, perturbation theory with a field and Allen–Feldman sums in our DFT code (104 atoms): 453 s on 16 vCPUs (AMD EPYC)."]}